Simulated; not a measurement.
{"formula": "Mn3GeI8", "space_group": "R-3m", "property": "a calculation that gave no result", "of": {"calculation": "magnetocrystalline anisotropy", "settings": {"functional": "r2SCAN", "self-consistent": false}}, "method": {"name": "magnetocrystalline anisotropy, for the crystal as relaxed in r²SCAN+U+rVV10 (U = 1.7 eV on Mn)", "program": "dft"}, "notes": ["The remaining notes are on the crystal's structure and ground state.", "In our tests on five chlorides and bromides, the gap in r²SCAN with a U was up to 1.5 eV too narrow.", "r²SCAN+U+rVV10 can choose the wrong magnetic order, or give one to a crystal that really has none."], "structure": {"cell": {"a": 8.335, "c": 20.613}, "sites": [["Mn", "9d", 0.5, 0, 0.5], ["Ge", "3b", 0, 0, 0.5], ["I", "6c", 0, 0, 0.2472], ["I", "18h", 0.1634, 0.8366, 0.0847]], "relaxed_in": "r²SCAN+U+rVV10 (U = 1.7 eV on Mn)", "starting_structure": "a calculated one from the Alexandria database"}, "ground_state": {"method": "r²SCAN+U+rVV10", "program": "dft", "energy_above_hull_meV_per_atom": 2, "magnetic_order": "antiferromagnetic"}, "notes_on_the_results": {"notes": ["The anisotropy is not settled, since the spins' response to spin–orbit coupling comes out unstable. An unstable response may be the method's fault, or the calculated collinear order may be no minimum.", "The remaining notes are on the crystal's structure and ground state.", "The crystal's relaxation began in space group C2/m with 12 atoms in the primitive cell, and ended within 0.03 Å of the higher symmetry of space group R-3m."]}, "run_times": {"this_calculation": ["r²SCAN single point with force-theorem magnetic anisotropy, stopped by an error, 3 runs (24 atoms, 15 k-points, spin-polarised): 61 s to 6.0 min each on 16 vCPUs, summing to 10 min."]}}